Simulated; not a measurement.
{"material": "amorphous SiO₂/largely crystalline HfO₂ with an oxide layer of 75% Ge and 25% Mg", "family": "dipole layers between amorphous silica and largely crystalline hafnia", "design": {"dopant": "Mg", "codopant": "Ge", "share": 75}, "added_cations_1e14_per_cm2": {"Ge": 5.44, "Mg": 1.81}, "method": "Learned potentials made this structure. NEP89 quenched the two films, and PET-MAD relaxed them, and then, with every mass set to 25 u, melted the middle of the stack at 5000 K, held it at 3200 K for 4.5 ps, cooled it to 1400 K in 9 ps and then to 100 K, and relaxed it. r²SCAN at 500 eV (PAW, Γ point, dipole correction) then relaxed it for up to 12 steps, towards 0.12 eV/Å. Atoms tagged 0 stayed where the potentials put them, and those tagged 2 moved as one body. The undoped stacks' and crystalline oxides' values were calculated beforehand in the DFT code, with the same PAW files. A threshold shift is the vacuum step of a blank, which is the same stack with a layer of HfO₂, less this stack's.", "check_against_measurements": "This method missed its check: for six elements, differences between mean shifts were 0.32 V off, where 0.25 was allowed and predicting no change gives 0.44. That supports a large change's direction, and not its size. The other quantities are unchecked. No measured shift was compared for Ge.", "limits": "There is no silicon channel, gate metal or fixed charge, and the layer was put at the interface by hand. The potentials have no explicit long-range electrostatics. PET-MAD's energies favour large dipoles more than r²SCAN's do, so it probably exaggerates differences between layers. The slab's free faces can set its gap. The melt's height is fixed by an assumed volume for each oxide, which the added thickness mostly repeats.", "note": "This is one small glass. Its step scatters from glass to glass by 0.6 to 1.2 V, depending on the layer, so only the mean of many is a prediction. A state's shares are as the DFT code divides it among the atoms, and another division would give other shares.", "zero_of_the_shifts": "The blank only adds HfO₂ to HfO₂, which should shift nothing, yet its vacuum step lies 0.26 ± 0.05 V from that of the stack with no layer, for an unknown cause. So the zero of these shifts is unsure by about that much, and those from the blank were mostly more negative than the measured ones. This layer's mean shift is negative from the blank and positive from the stack with no layer, so the calculation doesn't show which way it moves a threshold.", "threshold_shift_of_all_cells_V": {"mean": -0.193, "standard_error": 0.07, "cells": 127, "mean_from_the_stack_with_no_layer": 0.063}, "r2SCAN": {"vacuum_step_hafnia_less_silica_eV": -1.039, "slab_gap_eV": 3.643, "highest_filled_state_shares": {"Si": 0.0, "O": 0.94, "Hf": 0.05, "Ge": 0.0, "Mg": 0.0}, "lowest_empty_state_shares": {"Si": 0.09, "O": 0.59, "Hf": 0.0, "Ge": 0.3, "Mg": 0.01}, "threshold_shift_V": -0.936, "largest_force_left_eV_per_angstrom": 0.177, "dopants": {"Ge": {"effective_coordination_number": 3.94, "oxygen_bond_angstrom": 1.766, "share_of_its_oxygens_on_Si": 0.23, "share_of_its_oxygens_on_Hf": 0.64}, "Mg": {"effective_coordination_number": 3.71, "oxygen_bond_angstrom": 1.965, "share_of_its_oxygens_on_Si": 0.43, "share_of_its_oxygens_on_Hf": 0.29}}, "Si_O_Si_bridges": 43, "oxygens_on_one_Si": 10, "O_O_bonds": 0}, "structure_from_the_learned_potentials": {"cell_angstrom": [10.5, 10.5, 29.0], "elements": "Si Si O O O Si O Si Si O O Si O O Si O O O O O O Si O O Si Si Si Si O O O Si O O O O Si O Si O O O O O Si O O O Si O O Si O Si O O Si O O O Si O Si O O O O O Si O Si O O O O Hf O Hf O Hf O O Hf O Hf Hf O O Hf O O O Hf O Hf O Hf O O O Hf O Hf O Hf Hf O Hf O O O O O O O O O O O O Hf O O O O Hf Hf O O Hf O O O Hf Hf Hf O Hf O O Hf O O O Ge O O Ge O O O O O Ge Ge O Ge O O Mg O O Mg O Ge O", "tags": "0110110001000111101101101011110110011101111111001001001110100000110001002121111122221222211212122111112211122121112121212212121212222122211122111111111111111111111111", "positions_angstrom": [[5.265, 9.789, 6.269], [7.423, 5.889, 9.341], [1.69, 7.172, 12.441], [4.364, 3.748, 6.674], [8.513, 5.318, 10.458], [1.826, 5.681, 11.924], [2.082, 4.79, 7.324], [4.171, 7.804, 8.282], [0.012, 1.104, 6.996], [5.678, 1.761, 19.403], [4.382, 6.175, 8.002], [0.307, 8.926, 6.004], [2.952, 1.602, 7.479], [1.414, 1.9, 12.907], [9.114, 9.24, 11.003], [0.486, 4.079, 18.569], [5.389, 7.571, 12.565], [5.263, 8.869, 7.646], [10.048, 3.197, 11.245], [9.166, 0.251, 10.389], [6.665, 4.502, 8.794], [3.592, 9.582, 10.564], [1.78, 2.916, 9.246], [0.81, 10.486, 6.107], [8.971, 3.734, 15.126], [8.231, 9.89, 6.241], [1.352, 8.738, 12.603], [6.163, 8.238, 11.323], [3.332, 5.243, 11.532], [3.601, 0.846, 14.475], [0.596, 0.721, 8.494], [5.163, 6.618, 13.936], [1.312, 4.504, 12.903], [3.448, 6.298, 5.633], [4.139, 8.991, 5.343], [7.658, 8.894, 11.706], [2.763, 2.11, 13.925], [7.574, 2.466, 9.932], [2.056, 1.378, 8.812], [2.525, 9.487, 11.77], [9.38, 8.199, 9.815], [1.362, 9.122, 14.126], [6.513, 7.078, 10.116], [5.333, 5.113, 13.274], [9.985, 4.68, 10.325], [3.759, 3.021, 13.008], [1.498, 8.148, 5.213], [10.365, 4.466, 8.8], [0.43, 3.176, 12.789], [6.758, 9.815, 5.582], [2.825, 8.132, 7.424], [6.167, 3.238, 9.672], [8.307, 6.558, 8.094], [2.994, 7.885, 5.816], [3.633, 8.152, 9.757], [3.005, 0.391, 9.739], [4.454, 4.249, 12.231], [8.932, 0.849, 6.633], [10.286, 9.113, 12.119], [9.318, 9.075, 5.315], [3.603, 5.219, 6.894], [0.397, 2.699, 6.885], [4.455, 2.186, 7.28], [5.073, 0.924, 6.443], [5.382, 3.66, 11.015], [0.683, 5.627, 10.78], [5.297, 2.321, 8.679], [10.45, 8.149, 7.422], [1.056, 3.74, 7.994], [5.216, 9.563, 10.933], [9.045, 8.014, 8.252], [8.076, 9.159, 7.674], [2.171, 5.675, 23.727], [2.26, 5.018, 20.116], [9.167, 5.675, 23.724], [9.223, 3.075, 18.338], [8.573, 5.322, 15.095], [4.118, 5.544, 19.538], [2.376, 5.043, 16.818], [9.298, 8.197, 18.45], [9.16, 2.866, 23.783], [2.166, 0.425, 23.733], [0.418, 1.717, 23.361], [0.422, 0.463, 21.778], [1.725, 3.128, 17.145], [9.173, 9.554, 22.264], [9.172, 0.426, 23.735], [0.417, 3.19, 21.975], [3.919, 6.965, 23.359], [5.903, 9.675, 20.127], [0.831, 7.513, 19.226], [5.668, 8.115, 23.786], [0.472, 9.592, 15.812], [5.664, 0.425, 23.72], [2.197, 8.726, 18.302], [7.427, 0.458, 21.777], [2.17, 4.303, 22.256], [8.902, 4.488, 20.04], [4.451, 4.172, 18.146], [5.626, 1.87, 16.689], [7.533, 0.383, 19.562], [8.796, 6.908, 19.919], [9.164, 4.3, 22.258], [7.405, 5.711, 21.777], [0.288, 5.686, 19.657], [5.476, 8.553, 18.5], [9.927, 3.5, 16.389], [5.662, 4.305, 22.26], [2.171, 2.867, 23.784], [9.24, 8.153, 16.012], [2.169, 8.117, 23.785], [9.874, 0.461, 15.154], [2.06, 9.881, 20.08], [7.476, 9.091, 18.084], [7.423, 8.436, 21.974], [6.179, 6.696, 19.102], [5.664, 5.673, 23.738], [9.158, 9.692, 20.072], [3.907, 0.456, 21.772], [6.227, 7.1, 14.991], [5.67, 9.546, 22.256], [5.661, 2.865, 23.784], [9.623, 6.246, 17.653], [3.92, 8.432, 21.967], [7.645, 2.813, 15.202], [3.914, 1.716, 23.353], [3.608, 1.048, 19.715], [3.916, 3.179, 21.959], [1.793, 7.749, 16.576], [7.418, 6.964, 23.361], [0.422, 8.436, 21.964], [0.423, 5.712, 21.772], [7.411, 3.185, 21.965], [0.392, 0.679, 19.613], [0.422, 6.969, 23.355], [2.17, 9.553, 22.258], [3.923, 5.708, 21.776], [4.016, 0.396, 16.394], [3.934, 9.979, 18.485], [1.95, 1.94, 20.063], [7.414, 1.719, 23.355], [9.174, 8.115, 23.787], [5.884, 4.574, 20.233], [3.265, 1.866, 17.74], [7.262, 1.38, 16.095], [0.354, 1.724, 17.917], [9.094, 1.744, 19.901], [8.585, 1.74, 11.09], [7.31, 3.844, 18.034], [8.043, 1.466, 12.627], [2.199, 10.191, 16.666], [0.636, 6.14, 14.916], [0.194, 9.612, 18.002], [9.704, 6.392, 15.897], [2.253, 6.324, 15.669], [9.709, 3.291, 13.766], [5.761, 3.044, 18.152], [8.038, 1.266, 17.675], [3.594, 6.602, 14.541], [6.98, 8.65, 15.796], [3.733, 7.375, 18.738], [2.107, 2.802, 15.227], [8.604, 0.154, 13.82], [5.236, 9.244, 16.593], [7.423, 5.675, 19.92], [7.148, 10.475, 15.098]]}, "structure_after_r2SCAN": {"cell_angstrom": [10.5, 10.5, 29.0], "elements": "Si Si O O O Si O Si Si O O Si O O Si O O O O O O Si O O Si Si Si Si O O O Si O O O O Si O Si O O O O O Si O O O Si O O Si O Si O O Si O O O Si O Si O O O O O Si O Si O O O O Hf O Hf O Hf O O Hf O Hf Hf O O Hf O O O Hf O Hf O Hf O O O Hf O Hf O Hf Hf O Hf O O O O O O O O O O O O Hf O O O O Hf Hf O O Hf O O O Hf Hf Hf O Hf O O Hf O O O Ge O O Ge O O O O O Ge Ge O Ge O O Mg O O Mg O Ge O", "tags": "0110110001000111101101101011110110011101111111001001001110100000110001002121111122221222211212122111112211122121112121212212121212222122211122111111111111111111111111", "positions_angstrom": [[5.265, 9.789, 6.269], [7.454, 5.874, 9.347], [1.943, 7.153, 12.425], [4.364, 3.748, 6.674], [8.561, 5.308, 10.453], [1.938, 5.666, 11.902], [2.082, 4.79, 7.324], [4.171, 7.804, 8.282], [0.012, 1.104, 6.996], [5.874, 1.906, 19.581], [4.382, 6.175, 8.002], [0.307, 8.926, 6.004], [2.952, 1.602, 7.479], [1.575, 1.967, 12.939], [9.203, 9.181, 11.088], [0.718, 4.222, 18.708], [5.393, 7.624, 12.52], [5.263, 8.869, 7.646], [10.128, 3.258, 11.321], [9.292, 0.253, 10.621], [6.665, 4.502, 8.794], [3.65, 9.597, 10.559], [1.786, 2.917, 9.242], [0.81, 10.486, 6.107], [9.236, 3.837, 15.272], [8.231, 9.89, 6.241], [1.496, 8.688, 12.618], [6.222, 8.245, 11.293], [3.411, 5.14, 11.486], [3.774, 0.925, 14.57], [0.596, 0.721, 8.494], [5.269, 6.684, 13.9], [1.361, 4.579, 12.955], [3.448, 6.298, 5.633], [4.139, 8.991, 5.343], [7.715, 8.84, 11.69], [2.903, 2.162, 13.999], [7.638, 2.39, 9.81], [2.056, 1.378, 8.812], [2.649, 9.518, 11.818], [9.388, 8.242, 9.796], [1.453, 9.05, 14.153], [6.537, 7.056, 10.104], [5.449, 5.182, 13.225], [10.052, 4.692, 10.349], [3.909, 3.065, 13.088], [1.498, 8.148, 5.213], [10.365, 4.466, 8.8], [0.557, 3.213, 12.806], [6.758, 9.815, 5.582], [2.825, 8.132, 7.424], [6.223, 3.208, 9.651], [8.307, 6.558, 8.094], [2.994, 7.885, 5.816], [3.642, 8.161, 9.755], [3.013, 0.389, 9.732], [4.583, 4.247, 12.234], [8.932, 0.849, 6.633], [10.46, 8.907, 12.053], [9.318, 9.075, 5.315], [3.603, 5.219, 6.894], [0.397, 2.699, 6.885], [4.455, 2.186, 7.28], [5.073, 0.924, 6.443], [5.518, 3.6, 11.047], [0.77, 5.638, 10.773], [5.297, 2.321, 8.679], [10.45, 8.149, 7.422], [1.056, 3.74, 7.994], [5.289, 9.572, 10.852], [9.045, 8.014, 8.252], [8.076, 9.159, 7.674], [2.403, 5.804, 23.885], [2.486, 5.2, 20.268], [9.399, 5.804, 23.882], [9.454, 3.211, 18.532], [8.791, 5.393, 15.175], [4.346, 5.718, 19.706], [2.603, 5.089, 16.842], [9.516, 8.336, 18.578], [9.392, 2.994, 23.941], [2.398, 0.553, 23.891], [0.65, 1.845, 23.519], [0.654, 0.592, 21.936], [1.886, 3.229, 17.224], [9.405, 9.683, 22.422], [9.404, 0.555, 23.893], [0.649, 3.318, 22.133], [4.151, 7.093, 23.518], [6.068, 9.828, 20.28], [1.034, 7.644, 19.334], [5.9, 8.243, 23.945], [0.651, 9.673, 15.842], [5.896, 0.553, 23.878], [2.404, 8.828, 18.382], [7.659, 0.586, 21.935], [2.402, 4.431, 22.414], [9.13, 4.628, 20.194], [4.629, 4.321, 18.329], [5.784, 2.069, 16.883], [7.76, 0.49, 19.761], [9.032, 7.049, 20.071], [9.396, 4.429, 22.416], [7.637, 5.84, 21.935], [0.521, 5.825, 19.811], [5.714, 8.719, 18.612], [10.201, 3.645, 16.522], [5.894, 4.433, 22.418], [2.403, 2.996, 23.942], [9.415, 8.272, 16.086], [2.401, 8.246, 23.944], [10.259, 0.659, 15.194], [2.297, 9.993, 20.197], [7.712, 9.281, 18.339], [7.655, 8.564, 22.133], [6.395, 6.862, 19.29], [5.896, 5.801, 23.896], [9.423, 9.825, 20.238], [4.139, 0.584, 21.93], [6.372, 7.21, 14.898], [5.902, 9.675, 22.414], [5.893, 2.994, 23.942], [9.786, 6.372, 17.76], [4.152, 8.56, 22.125], [7.987, 2.791, 15.37], [4.146, 1.844, 23.511], [3.819, 1.14, 19.852], [4.148, 3.308, 22.117], [2.007, 7.788, 16.695], [7.65, 7.093, 23.52], [0.654, 8.564, 22.123], [0.655, 5.841, 21.93], [7.643, 3.314, 22.123], [0.61, 0.791, 19.77], [0.654, 7.097, 23.513], [2.402, 9.682, 22.416], [4.155, 5.837, 21.934], [4.187, 0.53, 16.505], [4.146, 10.101, 18.559], [2.178, 2.045, 20.229], [7.646, 1.847, 23.514], [9.406, 8.244, 23.945], [6.13, 4.703, 20.368], [3.407, 1.95, 17.848], [7.378, 1.489, 16.397], [0.534, 1.851, 18.088], [9.328, 1.887, 20.086], [8.514, 1.714, 11.112], [7.536, 3.969, 18.158], [7.842, 1.694, 12.616], [2.423, 10.216, 16.701], [0.802, 6.219, 15.02], [0.412, 9.725, 18.088], [9.884, 6.517, 16.009], [2.433, 6.394, 15.736], [9.874, 3.191, 13.894], [5.971, 3.235, 18.389], [8.234, 1.397, 17.908], [3.74, 6.645, 14.574], [7.112, 8.815, 15.609], [3.971, 7.512, 18.844], [2.242, 2.848, 15.297], [8.795, 1.249, 14.185], [5.528, 9.425, 16.69], [7.657, 5.838, 20.087], [7.452, 10.713, 15.254]]}, "run_times": ["melt and quench of 2 cells with the learned potential PET-MAD, 64 runs (166 atoms): 1,960 to 6,501 s each on 4 vCPUs (AMD EPYC, Intel Xeon).", "r²SCAN relaxation, 128 runs (166 atoms): 92 to 930 s each on 16 vCPUs (AMD EPYC, Intel Xeon).", "HSE06 single point, 4 runs (166 atoms): 463 to 975 s each on 16 vCPUs (AMD EPYC, Intel Xeon)."]}